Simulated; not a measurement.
{"formula": "KOsF6", "space_group": "R-3", "property": "quasiparticle band gap", "method": {"name": "G₀W₀ from r²SCAN, without phonons or spin–orbit coupling", "program": "VASP 6.6.1", "known_error": "We have no test on such magnets, and in our tests on 16 magnetic insulators of 3d metals, G₀W₀ from r²SCAN missed the measured gap, mostly an optical one, by 0.35 eV on average and by 1.1 at worst, and was usually too narrow."}, "notes": ["Whether the gap is direct is judged in the zone of the magnetic cell, which is twice as large as the crystal's primitive cell and folds its bands.", "Spin–orbit coupling on Os could move the gap by tenths of an eV or more, either way.", "Excitations within a partly filled d shell can absorb light far below this gap.", "VASP gives the quasiparticle levels, in the ground state's magnetic order, and our own scripts extrapolate them in k-points and basis and interpolate them between k-points.", "The remaining notes are on the crystal's structure and ground state.", "The magnetic orders were compared without spin–orbit coupling, which is strong on Os, and can change which is lowest.", "r²SCAN can choose the wrong magnetic order, or give one to a crystal that really has none."], "caution": "Some of these results are doubtful; see the notes after them.", "values": {"band_gap_eV": 5.6, "gap_type": "direct, or nearly so", "least_direct_gap_eV": 5.6, "numerical_error_eV": 0.17, "band_gap_with_spin_orbit_eV": null, "band_gap_in_r²SCAN_eV": 2.32, "quasiparticle_weight_at_valence_top": 0.8, "quasiparticle_weight_at_conduction_bottom": 0.81}, "structure": {"cell": {"a": 7.423, "c": 7.359}, "sites": [["K", "3a", 0, 0, 0], ["Os", "3b", 0, 0, 0.5], ["F", "18f", 0.0627, 0.2284, 0.6529]], "relaxed_in": "r²SCAN", "starting_structure": "a measured one from the Crystallography Open Database"}, "ground_state": {"method": "r²SCAN", "program": "our DFT code", "energy_above_hull_meV_per_atom": 0, "band_gap_eV": 2.26, "band_gap_with_spin_orbit_eV": 1.82, "magnetic_order": "antiferromagnetic"}, "notes_on_the_results": {"notes": ["Other k-points, in another valley or along a flat band, lie so near an edge in energy that whether the gap is direct is too close to tell.", "By their charge within the atoms' spheres, the states at the top are 54% Os d and 37% F p, and those at the bottom 68% Os d and 22% F p. In these runs r²SCAN's own gap is 2.32 eV. The electrons' permittivity ε∞, in the RPA on r²SCAN's orbitals, is 2.2 on the finest mesh. The quasiparticles' weights Z are 0.80 at the top and 0.81 at the bottom.", "Convergence: meshes of 4 and 8 k-points, with the screening and the empty bands cut off at 100 eV, put the two edge states 5.79 eV apart. Extrapolating the mesh changes that by −0.01 eV, and extrapolating the basis by −0.18 eV. These steps are numerical, and only their sum is G₀W₀'s gap. The basis's effect was found on a coarse mesh, in the chemical cell with parallel spins, with cutoffs of up to 400 eV, and carried to these states by a fit on their orbitals. The gap's numerical error is about ±0.17 eV, mostly from the basis.", "With spin–orbit coupling and the spins along c, the gap is 5.12 eV. The shifts are those of like states in self-consistent r²SCAN+U, at the edges' k-points and others near them in energy. That run has a U of 4 eV, starts from the collinear filling of the d orbitals, and tries no other. These values with the coupling are unsure, since on Os the coupling may be strong enough to reorder a shell or to bring another level to the gap, which such shifts would miss."]}, "run_times": {"this_property": ["VASP, G₀W₀@r²SCAN quasiparticle energies with their ground state, 4 runs (spin-polarised): from 54 s (8 atoms, 4 k-points, 304 bands, 100 eV screening cutoff) to 7.7 min (16 atoms, 2×2×2 k-mesh, 592 bands, 100 eV screening cutoff) on 16 vCPUs (Intel Xeon), summing to 17 min.", "VASP, G₀W₀@r²SCAN quasiparticle energies with their ground state (8 atoms, 4 k-points, 2,176 bands, 400 eV screening cutoff, spin-polarised): 19 min on 32 vCPUs (AMD EPYC).", "VASP, r²SCAN+U band energies with and without spin–orbit coupling, including ground states in r²SCAN and r²SCAN+U (16 atoms, 1 k-point, spin-polarised): 9.1 min on 16 vCPUs (AMD EPYC).", "Together these used 17 vCPU-hours."]}}